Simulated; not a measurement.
{"material": "amorphous B₂Sr₂O₅ on 4H-SiC", "family": "amorphous insulators on GaN and silicon carbide", "design": {"channel": "4H-SiC", "host": "Sr", "guest": "B", "share": 0.5, "nitrogen": 0}, "what": "one periodic stack of amorphous B₂Sr₂O₅ and 4H-SiC(0001), with two interfaces", "formula": "Sr24B24C120H24O72Si120", "method": "Quenched from the melt with the learned potential PET-MAD, and partly relaxed in r²SCAN with the channel's inner planes held. The barriers use this stack's line-up, HSE06 edges for the channel, and dielectric-dependent PBE0 edges for the vibrating glass. The channel is two mirrored halves, whose backs are capped with hydrogen and face each other across a gap.", "check_against_measurements": {"summary": "Barriers for holes were compared with 18 photoemission values from three groups, mostly of simple oxides on GaN. A change of insulator within one group's values was 0.63 eV off, against 1.03 eV for predicting no change, but among the metal oxides alone it was hardly better than predicting no change. Barriers for electrons failed the same check (1.6 eV off, no better than no change), and oxynitrides, the interface's own dipole and the other properties are unchecked.", "properties": {"barrier for holes": {"bar": "missed, with an error in a change of 0.63 eV, where 0.5 was allowed and predicting no change gives 1.03", "least_change_taken_as_resolved": "0.65 eV"}}, "failed": {"barrier for electrons": "an error in a change of 1.63 eV, against a bar of 0.50 and 1.60 for predicting no change"}}, "known_limit": "Against 12 measured cases on GaN and SiC, ten of this method's conduction edges were within about 0.8 eV, as often high as low. MgO's was about 3 eV too low, and that of an oxide of Al and Ti 1.5 eV too high. So a change in the barrier for electrons between insulators was no better than predicting none.", "caveats": ["By our own rule, a cell is partly crystallised if its cations' strongest Bragg peak is over half a perfect crystal's. Glassy ones have 0.15 to 0.4 of it, and some lie between.", "The hybrid's gaps of these glasses can miss those of real films by about 2 eV either way. Silica's is 9.9 eV against a measured 8.9 (Afanas'ev and Stesmans, 2000), and MgO's barriers on GaN are 2.3 eV for holes and 0.1 for electrons, against a measured 1.2 and 2.8 (Supardan and colleagues, 2019)."], "quench_ps": 13.8, "partly_crystallised": false, "strongest_bragg_peak_of_the_cations": 0.156, "barriers_ev": {"electrons": 1.029, "holes": 2.565}, "r2scan_gap_at_one_k_point_ev": 2.005, "largest_force_left_ev_angstrom": 0.078, "structure_from_learned_potential": {"lattice_angstrom": [[9.228, 5.328, 0.0], [-9.228, 5.328, 0.0], [0.0, 0.0, 47.902]], "sites_fractional": [["Si", 0.9922, 0.5011, 0.5713], ["Si", 0.1724, 0.8424, 0.5718], ["Si", 0.0048, 0.0087, 0.573], ["Si", 0.167, 0.3321, 0.5712], ["Si", 0.3334, 0.67, 0.5747], ["Si", 0.3346, 0.1643, 0.5696], ["Si", 0.5005, 0.5018, 0.5749], ["Si", 0.6692, 0.8433, 0.5742], ["Si", 0.4964, 0.003, 0.571], ["Si", 0.6684, 0.3373, 0.5712], ["Si", 0.8318, 0.6716, 0.5732], ["Si", 0.8366, 0.1725, 0.5744], ["C", 0.1652, 0.6686, 0.5609], ["C", 0.3338, 0.0008, 0.5562], ["C", 0.1693, 0.169, 0.5579], ["C", 0.3336, 0.5031, 0.5608], ["C", 0.4984, 0.8352, 0.56], ["C", 0.5009, 0.3361, 0.5594], ["C", 0.6648, 0.6713, 0.5604], ["C", 0.8372, 0.0066, 0.56], ["C", 0.6682, 0.169, 0.5596], ["C", 0.831, 0.5045, 0.558], ["C", 0.0019, 0.8389, 0.5603], ["C", 0.0012, 0.3376, 0.5595], ["Si", 0.1667, 0.6669, 0.5202], ["Si", 0.3332, 0.9998, 0.5182], ["Si", 0.1666, 0.1666, 0.519], ["Si", 0.3339, 0.5012, 0.5204], ["Si", 0.4995, 0.833, 0.5202], ["Si", 0.5005, 0.3344, 0.5197], ["Si", 0.6661, 0.6675, 0.5205], ["Si", 0.8339, 0.001, 0.5203], ["Si", 0.6672, 0.1668, 0.5198], ["Si", 0.8327, 0.5009, 0.5192], ["Si", 0.0, 0.8345, 0.5202], ["Si", 0.9998, 0.3337, 0.5197], ["C", 0.1667, 0.5, 0.5065], ["C", 0.3333, 0.8333, 0.5065], ["C", 0.1667, 1.0, 0.5065], ["C", 0.3333, 0.3333, 0.5065], ["C", 0.5, 0.6667, 0.5065], ["C", 0.5, 0.1667, 0.5065], ["C", 0.6667, 0.5, 0.5065], ["C", 0.8333, 0.8333, 0.5065], ["C", 0.6667, 1.0, 0.5065], ["C", 0.8333, 0.3333, 0.5065], ["C", 0.0, 0.6667, 0.5065], ["C", 0.0, 0.1667, 0.5065], ["Si", 0.1667, 0.5, 0.467], ["Si", 0.3333, 0.8333, 0.467], ["Si", 0.1667, 1.0, 0.467], ["Si", 0.3333, 0.3333, 0.467], ["Si", 0.5, 0.6667, 0.467], ["Si", 0.5, 0.1667, 0.467], ["Si", 0.6667, 0.5, 0.467], ["Si", 0.8333, 0.8333, 0.467], ["Si", 0.6667, 1.0, 0.467], ["Si", 0.8333, 0.3333, 0.467], ["Si", 0.0, 0.6667, 0.467], ["Si", 0.0, 0.1667, 0.467], ["C", 0.1667, 0.6667, 0.4538], ["C", 0.3333, 0.0, 0.4538], ["C", 0.1667, 0.1667, 0.4538], ["C", 0.3333, 0.5, 0.4538], ["C", 0.5, 0.8333, 0.4538], ["C", 0.5, 0.3333, 0.4538], ["C", 0.6667, 0.6667, 0.4538], ["C", 0.8333, 0.0, 0.4538], ["C", 0.6667, 0.1667, 0.4538], ["C", 0.8333, 0.5, 0.4538], ["C", 0.0, 0.8333, 0.4538], ["C", 0.0, 0.3333, 0.4538], ["Si", 0.1667, 0.6667, 0.4144], ["Si", 0.3333, 0.0, 0.4144], ["Si", 0.1667, 0.1667, 0.4144], ["Si", 0.3333, 0.5, 0.4144], ["Si", 0.5, 0.8333, 0.4144], ["Si", 0.5, 0.3333, 0.4144], ["Si", 0.6667, 0.6667, 0.4144], ["Si", 0.8333, 0.0, 0.4144], ["Si", 0.6667, 0.1667, 0.4144], ["Si", 0.8333, 0.5, 0.4144], ["Si", 0.0, 0.8333, 0.4144], ["Si", 0.0, 0.3333, 0.4144], ["C", 1.0, 0.5, 0.4014], ["C", 0.1667, 0.8333, 0.4014], ["C", 0.0, 0.0, 0.4014], ["C", 0.1667, 0.3333, 0.4014], ["C", 0.3333, 0.6667, 0.4014], ["C", 0.3333, 0.1667, 0.4014], ["C", 0.5, 0.5, 0.4014], ["C", 0.6667, 0.8333, 0.4014], ["C", 0.5, 1.0, 0.4014], ["C", 0.6667, 0.3333, 0.4014], ["C", 0.8333, 0.6667, 0.4014], ["C", 0.8333, 0.1667, 0.4014], ["Si", 1.0, 0.5, 0.3618], ["Si", 0.1667, 0.8333, 0.3618], ["Si", 0.0, 0.0, 0.3618], ["Si", 0.1667, 0.3333, 0.3618], ["Si", 0.3333, 0.6667, 0.3618], ["Si", 0.3333, 0.1667, 0.3618], ["Si", 0.5, 0.5, 0.3618], ["Si", 0.6667, 0.8333, 0.3618], ["Si", 0.5, 1.0, 0.3618], ["Si", 0.6667, 0.3333, 0.3618], ["Si", 0.8333, 0.6667, 0.3618], ["Si", 0.8333, 0.1667, 0.3618], ["C", 0.1667, 0.6667, 0.3487], ["C", 0.3333, 0.0, 0.3487], ["C", 0.1667, 0.1667, 0.3487], ["C", 0.3333, 0.5, 0.3487], ["C", 0.5, 0.8333, 0.3487], ["C", 0.5, 0.3333, 0.3487], ["C", 0.6667, 0.6667, 0.3487], ["C", 0.8333, 0.0, 0.3487], ["C", 0.6667, 0.1667, 0.3487], ["C", 0.8333, 0.5, 0.3487], ["C", 0.0, 0.8333, 0.3487], ["C", 0.0, 0.3333, 0.3487], ["H", 0.1667, 0.6667, 0.3263], ["H", 0.3333, 0.0, 0.3263], ["H", 0.1667, 0.1667, 0.3263], ["H", 0.3333, 0.5, 0.3263], ["H", 0.5, 0.8333, 0.3263], ["H", 0.5, 0.3333, 0.3263], ["H", 0.6667, 0.6667, 0.3263], ["H", 0.8333, 0.0, 0.3263], ["H", 0.6667, 0.1667, 0.3263], ["H", 0.8333, 0.5, 0.3263], ["H", 0.0, 0.8333, 0.3263], ["H", 0.0, 0.3333, 0.3263], ["Si", 0.9961, 0.4988, 0.0013], ["Si", 0.1713, 0.833, 0.0016], ["Si", 0.9962, 0.9984, 0.0005], ["Si", 0.1703, 0.3365, 0.9999], ["Si", 0.3306, 0.6711, 0.0007], ["Si", 0.3349, 0.166, 0.9977], ["Si", 0.4937, 0.4984, 0.9996], ["Si", 0.6715, 0.8346, 0.0003], ["Si", 0.5069, 0.0069, 0.0005], ["Si", 0.6712, 0.3408, 0.0008], ["Si", 0.8363, 0.6616, 0.9998], ["Si", 0.828, 0.1651, 0.0003], ["C", 0.1644, 0.6647, 0.0144], ["C", 0.337, 0.0014, 0.013], ["C", 0.1664, 0.1661, 0.0118], ["C", 0.3328, 0.5042, 0.0135], ["C", 0.5032, 0.8355, 0.0123], ["C", 0.4995, 0.3349, 0.0123], ["C", 0.6671, 0.6644, 0.0116], ["C", 0.8329, 0.0013, 0.0139], ["C", 0.6682, 0.1722, 0.0141], ["C", 0.8344, 0.5011, 0.0154], ["C", 0.0013, 0.8332, 0.0125], ["C", 0.9997, 0.3313, 0.012], ["Si", 0.1661, 0.6661, 0.0532], ["Si", 0.3344, 0.0009, 0.0524], ["Si", 0.1668, 0.1666, 0.0519], ["Si", 0.3333, 0.5008, 0.0527], ["Si", 0.5007, 0.8337, 0.0524], ["Si", 0.4997, 0.3335, 0.0521], ["Si", 0.6665, 0.6657, 0.0521], ["Si", 0.8332, 0.0005, 0.0529], ["Si", 0.6669, 0.1679, 0.053], ["Si", 0.8333, 0.5003, 0.0535], ["Si", 0.0001, 0.8331, 0.0524], ["Si", 0.9998, 0.3327, 0.0523], ["C", 0.1667, 0.5, 0.0656], ["C", 0.3333, 0.8333, 0.0656], ["C", 0.1667, 1.0, 0.0656], ["C", 0.3333, 0.3333, 0.0656], ["C", 0.5, 0.6667, 0.0656], ["C", 0.5, 0.1667, 0.0656], ["C", 0.6667, 0.5, 0.0656], ["C", 0.8333, 0.8333, 0.0656], ["C", 0.6667, 1.0, 0.0656], ["C", 0.8333, 0.3333, 0.0656], ["C", 0.0, 0.6667, 0.0656], ["C", 0.0, 0.1667, 0.0656], ["Si", 0.1667, 0.5, 0.1051], ["Si", 0.3333, 0.8333, 0.1051], ["Si", 0.1667, 1.0, 0.1051], ["Si", 0.3333, 0.3333, 0.1051], ["Si", 0.5, 0.6667, 0.1051], ["Si", 0.5, 0.1667, 0.1051], ["Si", 0.6667, 0.5, 0.1051], ["Si", 0.8333, 0.8333, 0.1051], ["Si", 0.6667, 1.0, 0.1051], ["Si", 0.8333, 0.3333, 0.1051], ["Si", 0.0, 0.6667, 0.1051], ["Si", 0.0, 0.1667, 0.1051], ["C", 0.1667, 0.6667, 0.1183], ["C", 0.3333, 0.0, 0.1183], ["C", 0.1667, 0.1667, 0.1183], ["C", 0.3333, 0.5, 0.1183], ["C", 0.5, 0.8333, 0.1183], ["C", 0.5, 0.3333, 0.1183], ["C", 0.6667, 0.6667, 0.1183], ["C", 0.8333, 0.0, 0.1183], ["C", 0.6667, 0.1667, 0.1183], ["C", 0.8333, 0.5, 0.1183], ["C", 0.0, 0.8333, 0.1183], ["C", 0.0, 0.3333, 0.1183], ["Si", 0.1667, 0.6667, 0.1577], ["Si", 0.3333, 0.0, 0.1577], ["Si", 0.1667, 0.1667, 0.1577], ["Si", 0.3333, 0.5, 0.1577], ["Si", 0.5, 0.8333, 0.1577], ["Si", 0.5, 0.3333, 0.1577], ["Si", 0.6667, 0.6667, 0.1577], ["Si", 0.8333, 0.0, 0.1577], ["Si", 0.6667, 0.1667, 0.1577], ["Si", 0.8333, 0.5, 0.1577], ["Si", 0.0, 0.8333, 0.1577], ["Si", 0.0, 0.3333, 0.1577], ["C", 1.0, 0.5, 0.1707], ["C", 0.1667, 0.8333, 0.1707], ["C", 0.0, 0.0, 0.1707], ["C", 0.1667, 0.3333, 0.1707], ["C", 0.3333, 0.6667, 0.1707], ["C", 0.3333, 0.1667, 0.1707], ["C", 0.5, 0.5, 0.1707], ["C", 0.6667, 0.8333, 0.1707], ["C", 0.5, 1.0, 0.1707], ["C", 0.6667, 0.3333, 0.1707], ["C", 0.8333, 0.6667, 0.1707], ["C", 0.8333, 0.1667, 0.1707], ["Si", 1.0, 0.5, 0.2103], ["Si", 0.1667, 0.8333, 0.2103], ["Si", 0.0, 0.0, 0.2103], ["Si", 0.1667, 0.3333, 0.2103], ["Si", 0.3333, 0.6667, 0.2103], ["Si", 0.3333, 0.1667, 0.2103], ["Si", 0.5, 0.5, 0.2103], ["Si", 0.6667, 0.8333, 0.2103], ["Si", 0.5, 1.0, 0.2103], ["Si", 0.6667, 0.3333, 0.2103], ["Si", 0.8333, 0.6667, 0.2103], ["Si", 0.8333, 0.1667, 0.2103], ["C", 0.1667, 0.6667, 0.2234], ["C", 0.3333, 0.0, 0.2234], ["C", 0.1667, 0.1667, 0.2234], ["C", 0.3333, 0.5, 0.2234], ["C", 0.5, 0.8333, 0.2234], ["C", 0.5, 0.3333, 0.2234], ["C", 0.6667, 0.6667, 0.2234], ["C", 0.8333, 0.0, 0.2234], ["C", 0.6667, 0.1667, 0.2234], ["C", 0.8333, 0.5, 0.2234], ["C", 0.0, 0.8333, 0.2234], ["C", 0.0, 0.3333, 0.2234], ["H", 0.1667, 0.6667, 0.2458], ["H", 0.3333, 0.0, 0.2458], ["H", 0.1667, 0.1667, 0.2458], ["H", 0.3333, 0.5, 0.2458], ["H", 0.5, 0.8333, 0.2458], ["H", 0.5, 0.3333, 0.2458], ["H", 0.6667, 0.6667, 0.2458], ["H", 0.8333, 0.0, 0.2458], ["H", 0.6667, 0.1667, 0.2458], ["H", 0.8333, 0.5, 0.2458], ["H", 0.0, 0.8333, 0.2458], ["H", 0.0, 0.3333, 0.2458], ["O", 0.2049, 0.8722, 0.6058], ["Sr", 0.8511, 0.8721, 0.705], ["O", 0.6625, 0.7898, 0.8731], ["O", 0.0537, 0.7329, 0.8245], ["O", 0.9464, 0.5554, 0.7267], ["O", 0.8431, 0.7097, 0.6716], ["Sr", 0.7954, 0.6641, 0.8485], ["O", 0.8255, 0.4306, 0.6477], ["O", 0.6484, 0.4842, 0.9047], ["O", 0.6981, 0.844, 0.9659], ["O", 0.3301, 0.3, 0.7339], ["O", 0.216, 0.734, 0.9252], ["O", 0.8547, 0.4937, 0.9269], ["B", 0.3248, 0.4374, 0.9509], ["Sr", 0.0913, 0.4791, 0.9152], ["Sr", 0.582, 0.6633, 0.9177], ["O", 0.6094, 0.9412, 0.8447], ["O", 0.6732, 0.8671, 0.6074], ["B", 0.4128, 0.2552, 0.7168], ["O", 0.1591, 0.3034, 0.6055], ["O", 0.3404, 0.1655, 0.9647], ["Sr", 0.5073, 0.2397, 0.9268], ["O", 0.7972, 0.417, 0.837], ["O", 0.4702, 0.0076, 0.6048], ["B", 0.112, 0.1716, 0.6206], ["Sr", 0.3939, 0.5271, 0.8099], ["B", 0.8168, 0.4232, 0.6199], ["Sr", 0.0914, 0.1538, 0.8205], ["Sr", 0.4254, 0.2903, 0.6411], ["O", 0.8336, 0.909, 0.9241], ["O", 0.881, 0.1671, 0.6773], ["B", 0.8444, 0.3758, 0.8571], ["B", 0.8324, 0.9153, 0.9516], ["O", 0.1899, 0.9871, 0.8135], ["B", 0.0347, 0.493, 0.7232], ["O", 0.8079, 0.2373, 0.7678], ["O", 0.8488, 0.0538, 0.7461], ["Sr", 0.222, 0.0274, 0.7604], ["O", 0.1501, 0.5271, 0.7392], ["B", 0.3373, 0.0064, 0.6161], ["O", 0.5779, 0.7391, 0.6889], ["Sr", 0.1207, 0.2155, 0.6991], ["O", 0.7993, 0.1462, 0.9662], ["B", 0.0592, 0.8614, 0.818], ["O", 0.9646, 0.9752, 0.9663], ["O", 0.1944, 0.3598, 0.9658], ["Sr", 0.3257, 0.8777, 0.8338], ["B", 0.9504, 0.6796, 0.7415], ["O", 0.1866, 0.8227, 0.9676], ["Sr", 0.7637, 0.8359, 0.7801], ["O", 0.4556, 0.3217, 0.6918], ["B", 0.1569, 0.5061, 0.8468], ["Sr", 0.657, 0.0486, 0.639], ["O", 0.5323, 0.8249, 0.7639], ["B", 0.4914, 0.7922, 0.6806], ["O", 0.4964, 0.4905, 0.6086], ["O", 0.3285, 0.668, 0.6093], ["O", 0.348, 0.024, 0.6451], ["O", 0.2019, 0.6453, 0.6524], ["B", 0.842, 0.4977, 0.9563], ["Sr", 0.7385, 0.4816, 0.6948], ["O", 0.9967, 0.3875, 0.7019], ["O", 0.8721, 0.0949, 0.7957], ["Sr", 0.61, 0.065, 0.7351], ["B", 0.6261, 0.8205, 0.847], ["O", 0.429, 0.1444, 0.7267], ["B", 0.7949, 0.5509, 0.9077], ["O", 0.8858, 0.3243, 0.8763], ["O", 0.5354, 0.0261, 0.9664], ["O", 0.1086, 0.0035, 0.7124], ["O", 0.3155, 0.6871, 0.9665], ["O", 0.8908, 0.6735, 0.8942], ["B", 0.4382, 0.8381, 0.7818], ["O", 0.4795, 0.1546, 0.8453], ["O", 0.7012, 0.3696, 0.9669], ["Sr", 0.7798, 0.0481, 0.8884], ["O", 0.4606, 0.4996, 0.7645], ["B", 0.151, 0.1451, 0.8898], ["O", 0.4429, 0.8557, 0.6989], ["O", 0.7334, 0.2486, 0.7003], ["O", 0.6853, 0.3484, 0.6061], ["O", 0.8464, 0.1907, 0.608], ["Sr", 0.2736, 0.9459, 0.6904], ["B", 0.243, 0.748, 0.9521], ["Sr", 0.4085, 0.6356, 0.7304], ["O", 0.4615, 0.4927, 0.9652], ["O", 0.231, 0.1063, 0.902], ["B", 0.3543, 0.3594, 0.7614], ["O", 0.833, 0.6717, 0.6068], ["B", 0.3242, 0.6997, 0.6374], ["O", 0.4607, 0.781, 0.6512], ["Sr", 0.0398, 0.3787, 0.6423], ["Sr", 0.6609, 0.6923, 0.6381], ["O", 0.3742, 0.32, 0.8418], ["Sr", 0.0147, 0.7181, 0.6395], ["Sr", 0.0599, 0.857, 0.9261], ["O", 0.3317, 0.1353, 0.6032], ["O", 0.1485, 0.1957, 0.6479], ["O", 0.0654, 0.7608, 0.758], ["B", 0.6674, 0.0957, 0.9514], ["O", 0.9356, 0.8732, 0.8187], ["O", 0.6158, 0.7312, 0.825], ["Sr", 0.6756, 0.1468, 0.8118], ["O", 0.3301, 0.7179, 0.796], ["O", 0.2037, 0.5914, 0.8671], ["B", 0.8524, 0.1361, 0.7689], ["O", 0.3242, 0.4678, 0.9242], ["Sr", 0.0657, 0.5713, 0.7858], ["B", 0.425, 0.2357, 0.8429], ["O", 0.4542, 0.9739, 0.7863], ["O", 0.8444, 0.6361, 0.9658], ["O", 0.1224, 0.4248, 0.8254], ["O", 0.6624, 0.1139, 0.9242], ["O", 0.8293, 0.6899, 0.7387], ["O", 0.9714, 0.4957, 0.9676], ["O", 0.0296, 0.0389, 0.6076], ["B", 0.8594, 0.2611, 0.6932], ["O", 0.2639, 0.2763, 0.782], ["O", 0.061, 0.1717, 0.8779], ["O", 0.9561, 0.4902, 0.6059]]}, "structure_after_r2scan": {"lattice_angstrom": [[9.228, 5.328, 0.0], [-9.228, 5.328, 0.0], [0.0, 0.0, 47.902]], "sites_fractional": [["Si", 0.9914, 0.4975, 0.5712], ["Si", 0.171, 0.8391, 0.5715], ["Si", 0.0032, 0.0052, 0.5724], ["Si", 0.1661, 0.3291, 0.571], ["Si", 0.3329, 0.6672, 0.5741], ["Si", 0.3335, 0.1616, 0.5694], ["Si", 0.4994, 0.4986, 0.5744], ["Si", 0.6677, 0.8396, 0.5738], ["Si", 0.4955, 0.0001, 0.5702], ["Si", 0.6671, 0.3343, 0.5707], ["Si", 0.8322, 0.6692, 0.573], ["Si", 0.8343, 0.1686, 0.5739], ["C", 0.1641, 0.6657, 0.5608], ["C", 0.3325, 0.9984, 0.556], ["C", 0.1685, 0.1667, 0.5577], ["C", 0.3326, 0.5003, 0.5606], ["C", 0.4977, 0.8327, 0.5596], ["C", 0.4998, 0.3334, 0.5592], ["C", 0.6646, 0.6685, 0.5604], ["C", 0.8357, 0.0033, 0.5597], ["C", 0.667, 0.1665, 0.5591], ["C", 0.8307, 0.502, 0.5579], ["C", 0.0013, 0.8364, 0.56], ["C", 0.0005, 0.3346, 0.5595], ["Si", 0.1663, 0.6663, 0.5202], ["Si", 0.3329, 0.9994, 0.5182], ["Si", 0.1666, 0.1663, 0.519], ["Si", 0.3336, 0.5005, 0.5203], ["Si", 0.4994, 0.8326, 0.52], ["Si", 0.5003, 0.3339, 0.5196], ["Si", 0.666, 0.667, 0.5205], ["Si", 0.8337, 0.0005, 0.5202], ["Si", 0.667, 0.1663, 0.5197], ["Si", 0.8327, 0.5006, 0.5192], ["Si", 1.0, 0.8341, 0.5201], ["Si", 0.9999, 0.3333, 0.5198], ["C", 0.1667, 0.5, 0.5065], ["C", 0.3333, 0.8333, 0.5065], ["C", 0.1667, 1.0, 0.5065], ["C", 0.3333, 0.3333, 0.5065], ["C", 0.5, 0.6667, 0.5065], ["C", 0.5, 0.1667, 0.5065], ["C", 0.6667, 0.5, 0.5065], ["C", 0.8333, 0.8333, 0.5065], ["C", 0.6667, 1.0, 0.5065], ["C", 0.8333, 0.3333, 0.5065], ["C", 0.0, 0.6667, 0.5065], ["C", 0.0, 0.1667, 0.5065], ["Si", 0.1667, 0.5, 0.467], ["Si", 0.3333, 0.8333, 0.467], ["Si", 0.1667, 1.0, 0.467], ["Si", 0.3333, 0.3333, 0.467], ["Si", 0.5, 0.6667, 0.467], ["Si", 0.5, 0.1667, 0.467], ["Si", 0.6667, 0.5, 0.467], ["Si", 0.8333, 0.8333, 0.467], ["Si", 0.6667, 1.0, 0.467], ["Si", 0.8333, 0.3333, 0.467], ["Si", 0.0, 0.6667, 0.467], ["Si", 0.0, 0.1667, 0.467], ["C", 0.1667, 0.6667, 0.4538], ["C", 0.3333, 0.0, 0.4538], ["C", 0.1667, 0.1667, 0.4538], ["C", 0.3333, 0.5, 0.4538], ["C", 0.5, 0.8333, 0.4538], ["C", 0.5, 0.3333, 0.4538], ["C", 0.6667, 0.6667, 0.4538], ["C", 0.8333, 0.0, 0.4538], ["C", 0.6667, 0.1667, 0.4538], ["C", 0.8333, 0.5, 0.4538], ["C", 0.0, 0.8333, 0.4538], ["C", 0.0, 0.3333, 0.4538], ["Si", 0.1667, 0.6667, 0.4144], ["Si", 0.3333, 0.0, 0.4144], ["Si", 0.1667, 0.1667, 0.4144], ["Si", 0.3333, 0.5, 0.4144], ["Si", 0.5, 0.8333, 0.4144], ["Si", 0.5, 0.3333, 0.4144], ["Si", 0.6667, 0.6667, 0.4144], ["Si", 0.8333, 0.0, 0.4144], ["Si", 0.6667, 0.1667, 0.4144], ["Si", 0.8333, 0.5, 0.4144], ["Si", 0.0, 0.8333, 0.4144], ["Si", 0.0, 0.3333, 0.4144], ["C", 1.0, 0.5, 0.4014], ["C", 0.1667, 0.8333, 0.4014], ["C", 0.0, 0.0, 0.4014], ["C", 0.1667, 0.3333, 0.4014], ["C", 0.3333, 0.6667, 0.4014], ["C", 0.3333, 0.1667, 0.4014], ["C", 0.5, 0.5, 0.4014], ["C", 0.6667, 0.8333, 0.4014], ["C", 0.5, 1.0, 0.4014], ["C", 0.6667, 0.3333, 0.4014], ["C", 0.8333, 0.6667, 0.4014], ["C", 0.8333, 0.1667, 0.4014], ["Si", 1.0, 0.5, 0.3618], ["Si", 0.1667, 0.8333, 0.3618], ["Si", 0.0, 0.0, 0.3618], ["Si", 0.1667, 0.3333, 0.3618], ["Si", 0.3333, 0.6667, 0.3618], ["Si", 0.3333, 0.1667, 0.3618], ["Si", 0.5, 0.5, 0.3618], ["Si", 0.6667, 0.8333, 0.3618], ["Si", 0.5, 1.0, 0.3618], ["Si", 0.6667, 0.3333, 0.3618], ["Si", 0.8333, 0.6667, 0.3618], ["Si", 0.8333, 0.1667, 0.3618], ["C", 0.1667, 0.6667, 0.3487], ["C", 0.3333, 0.0, 0.3487], ["C", 0.1667, 0.1667, 0.3487], ["C", 0.3333, 0.5, 0.3487], ["C", 0.5, 0.8333, 0.3487], ["C", 0.5, 0.3333, 0.3487], ["C", 0.6667, 0.6667, 0.3487], ["C", 0.8333, 0.0, 0.3487], ["C", 0.6667, 0.1667, 0.3487], ["C", 0.8333, 0.5, 0.3487], ["C", 0.0, 0.8333, 0.3487], ["C", 0.0, 0.3333, 0.3487], ["H", 0.1667, 0.6667, 0.3263], ["H", 0.3333, 0.0, 0.3263], ["H", 0.1667, 0.1667, 0.3263], ["H", 0.3333, 0.5, 0.3263], ["H", 0.5, 0.8333, 0.3263], ["H", 0.5, 0.3333, 0.3263], ["H", 0.6667, 0.6667, 0.3263], ["H", 0.8333, 0.0, 0.3263], ["H", 0.6667, 0.1667, 0.3263], ["H", 0.8333, 0.5, 0.3263], ["H", 0.0, 0.8333, 0.3263], ["H", 0.0, 0.3333, 0.3263], ["Si", 0.996, 0.4971, 0.0015], ["Si", 0.1716, 0.8318, 0.0012], ["Si", 0.9957, 0.9966, 0.0002], ["Si", 0.1695, 0.3349, 0.9998], ["Si", 0.3303, 0.6689, 0.0006], ["Si", 0.3338, 0.1643, 0.9975], ["Si", 0.4933, 0.4963, 0.9996], ["Si", 0.6706, 0.8326, 0.0002], ["Si", 0.5062, 0.0053, 0.0002], ["Si", 0.6702, 0.3379, 0.0008], ["Si", 0.8351, 0.6593, 0.9994], ["Si", 0.828, 0.1631, 0.0002], ["C", 0.1642, 0.6635, 0.0143], ["C", 0.3365, 0.0002, 0.0127], ["C", 0.1656, 0.1647, 0.0116], ["C", 0.3324, 0.5025, 0.0134], ["C", 0.5026, 0.834, 0.012], ["C", 0.499, 0.3329, 0.0122], ["C", 0.6665, 0.6628, 0.0115], ["C", 0.8326, 0.9995, 0.0138], ["C", 0.6679, 0.1701, 0.014], ["C", 0.8336, 0.4993, 0.0152], ["C", 0.0012, 0.8315, 0.012], ["C", 0.9994, 0.3299, 0.0119], ["Si", 0.166, 0.6658, 0.0531], ["Si", 0.3344, 0.0007, 0.0523], ["Si", 0.1664, 0.1661, 0.0518], ["Si", 0.3331, 0.5006, 0.0527], ["Si", 0.5005, 0.8334, 0.0523], ["Si", 0.4997, 0.333, 0.052], ["Si", 0.6665, 0.6653, 0.052], ["Si", 0.8332, 0.0002, 0.0528], ["Si", 0.6667, 0.1675, 0.0529], ["Si", 0.8331, 0.5, 0.0534], ["Si", 0.0001, 0.8326, 0.0522], ["Si", 0.9997, 0.3322, 0.0523], ["C", 0.1667, 0.5, 0.0656], ["C", 0.3333, 0.8333, 0.0656], ["C", 0.1667, 1.0, 0.0656], ["C", 0.3333, 0.3333, 0.0656], ["C", 0.5, 0.6667, 0.0656], ["C", 0.5, 0.1667, 0.0656], ["C", 0.6667, 0.5, 0.0656], ["C", 0.8333, 0.8333, 0.0656], ["C", 0.6667, 1.0, 0.0656], ["C", 0.8333, 0.3333, 0.0656], ["C", 0.0, 0.6667, 0.0656], ["C", 0.0, 0.1667, 0.0656], ["Si", 0.1667, 0.5, 0.1051], ["Si", 0.3333, 0.8333, 0.1051], ["Si", 0.1667, 1.0, 0.1051], ["Si", 0.3333, 0.3333, 0.1051], ["Si", 0.5, 0.6667, 0.1051], ["Si", 0.5, 0.1667, 0.1051], ["Si", 0.6667, 0.5, 0.1051], ["Si", 0.8333, 0.8333, 0.1051], ["Si", 0.6667, 1.0, 0.1051], ["Si", 0.8333, 0.3333, 0.1051], ["Si", 0.0, 0.6667, 0.1051], ["Si", 0.0, 0.1667, 0.1051], ["C", 0.1667, 0.6667, 0.1183], ["C", 0.3333, 0.0, 0.1183], ["C", 0.1667, 0.1667, 0.1183], ["C", 0.3333, 0.5, 0.1183], ["C", 0.5, 0.8333, 0.1183], ["C", 0.5, 0.3333, 0.1183], ["C", 0.6667, 0.6667, 0.1183], ["C", 0.8333, 0.0, 0.1183], ["C", 0.6667, 0.1667, 0.1183], ["C", 0.8333, 0.5, 0.1183], ["C", 0.0, 0.8333, 0.1183], ["C", 0.0, 0.3333, 0.1183], ["Si", 0.1667, 0.6667, 0.1577], ["Si", 0.3333, 0.0, 0.1577], ["Si", 0.1667, 0.1667, 0.1577], ["Si", 0.3333, 0.5, 0.1577], ["Si", 0.5, 0.8333, 0.1577], ["Si", 0.5, 0.3333, 0.1577], ["Si", 0.6667, 0.6667, 0.1577], ["Si", 0.8333, 0.0, 0.1577], ["Si", 0.6667, 0.1667, 0.1577], ["Si", 0.8333, 0.5, 0.1577], ["Si", 0.0, 0.8333, 0.1577], ["Si", 0.0, 0.3333, 0.1577], ["C", 1.0, 0.5, 0.1707], ["C", 0.1667, 0.8333, 0.1707], ["C", 0.0, 0.0, 0.1707], ["C", 0.1667, 0.3333, 0.1707], ["C", 0.3333, 0.6667, 0.1707], ["C", 0.3333, 0.1667, 0.1707], ["C", 0.5, 0.5, 0.1707], ["C", 0.6667, 0.8333, 0.1707], ["C", 0.5, 1.0, 0.1707], ["C", 0.6667, 0.3333, 0.1707], ["C", 0.8333, 0.6667, 0.1707], ["C", 0.8333, 0.1667, 0.1707], ["Si", 1.0, 0.5, 0.2103], ["Si", 0.1667, 0.8333, 0.2103], ["Si", 0.0, 0.0, 0.2103], ["Si", 0.1667, 0.3333, 0.2103], ["Si", 0.3333, 0.6667, 0.2103], ["Si", 0.3333, 0.1667, 0.2103], ["Si", 0.5, 0.5, 0.2103], ["Si", 0.6667, 0.8333, 0.2103], ["Si", 0.5, 1.0, 0.2103], ["Si", 0.6667, 0.3333, 0.2103], ["Si", 0.8333, 0.6667, 0.2103], ["Si", 0.8333, 0.1667, 0.2103], ["C", 0.1667, 0.6667, 0.2234], ["C", 0.3333, 0.0, 0.2234], ["C", 0.1667, 0.1667, 0.2234], ["C", 0.3333, 0.5, 0.2234], ["C", 0.5, 0.8333, 0.2234], ["C", 0.5, 0.3333, 0.2234], ["C", 0.6667, 0.6667, 0.2234], ["C", 0.8333, 0.0, 0.2234], ["C", 0.6667, 0.1667, 0.2234], ["C", 0.8333, 0.5, 0.2234], ["C", 0.0, 0.8333, 0.2234], ["C", 0.0, 0.3333, 0.2234], ["H", 0.1667, 0.6667, 0.2458], ["H", 0.3333, 0.0, 0.2458], ["H", 0.1667, 0.1667, 0.2458], ["H", 0.3333, 0.5, 0.2458], ["H", 0.5, 0.8333, 0.2458], ["H", 0.5, 0.3333, 0.2458], ["H", 0.6667, 0.6667, 0.2458], ["H", 0.8333, 0.0, 0.2458], ["H", 0.6667, 0.1667, 0.2458], ["H", 0.8333, 0.5, 0.2458], ["H", 0.0, 0.8333, 0.2458], ["H", 0.0, 0.3333, 0.2458], ["O", 0.203, 0.8668, 0.6055], ["Sr", 0.8416, 0.8328, 0.7059], ["O", 0.6536, 0.7536, 0.8732], ["O", 0.0337, 0.675, 0.8246], ["O", 0.9235, 0.5003, 0.7276], ["O", 0.8288, 0.6747, 0.6713], ["Sr", 0.7736, 0.6143, 0.8488], ["O", 0.8198, 0.4038, 0.6474], ["O", 0.6455, 0.4548, 0.9025], ["O", 0.6959, 0.84, 0.9657], ["O", 0.3313, 0.2907, 0.7327], ["O", 0.21, 0.7215, 0.9251], ["O", 0.855, 0.4833, 0.927], ["B", 0.3249, 0.4299, 0.9509], ["Sr", 0.0892, 0.4624, 0.919], ["Sr", 0.5873, 0.6401, 0.9188], ["O", 0.5924, 0.8967, 0.8443], ["O", 0.67, 0.8596, 0.6071], ["B", 0.4046, 0.227, 0.7187], ["O", 0.1577, 0.2976, 0.6055], ["O", 0.3372, 0.1631, 0.9644], ["Sr", 0.5011, 0.2143, 0.9275], ["O", 0.7752, 0.3602, 0.839], ["O", 0.4689, 0.0034, 0.604], ["B", 0.1124, 0.1646, 0.6201], ["Sr", 0.3719, 0.4782, 0.813], ["B", 0.8137, 0.4065, 0.6194], ["Sr", 0.0705, 0.0961, 0.8192], ["Sr", 0.4259, 0.2847, 0.6405], ["O", 0.8304, 0.8903, 0.9242], ["O", 0.8668, 0.117, 0.677], ["B", 0.8343, 0.3335, 0.8592], ["B", 0.83, 0.9066, 0.9517], ["O", 0.1692, 0.9302, 0.814], ["B", 0.0114, 0.4382, 0.7235], ["O", 0.7956, 0.1908, 0.7681], ["O", 0.8284, 0.0028, 0.7463], ["Sr", 0.2088, 0.9732, 0.7615], ["O", 0.1279, 0.4697, 0.7389], ["B", 0.3366, 0.0006, 0.6154], ["O", 0.5559, 0.6979, 0.6894], ["Sr", 0.1119, 0.183, 0.6987], ["O", 0.8003, 0.1429, 0.966], ["B", 0.0382, 0.8025, 0.8177], ["O", 0.963, 0.9718, 0.9659], ["O", 0.1925, 0.3576, 0.9654], ["Sr", 0.3063, 0.8235, 0.8351], ["B", 0.9298, 0.6267, 0.742], ["O", 0.189, 0.8205, 0.9671], ["Sr", 0.7362, 0.7784, 0.78], ["O", 0.4377, 0.2669, 0.6916], ["B", 0.1356, 0.4572, 0.8485], ["Sr", 0.6492, 0.0337, 0.6384], ["O", 0.5132, 0.7811, 0.7636], ["B", 0.4777, 0.761, 0.6814], ["O", 0.495, 0.4854, 0.6081], ["O", 0.3311, 0.6651, 0.6086], ["O", 0.3514, 0.0185, 0.6444], ["O", 0.1967, 0.6218, 0.6513], ["B", 0.8399, 0.4901, 0.9564], ["Sr", 0.7292, 0.4417, 0.6934], ["O", 0.9732, 0.3382, 0.7011], ["O", 0.8499, 0.0403, 0.7959], ["Sr", 0.595, 0.0236, 0.7358], ["B", 0.6113, 0.7779, 0.8474], ["O", 0.4252, 0.1254, 0.7318], ["B", 0.7914, 0.5304, 0.9069], ["O", 0.8918, 0.2972, 0.8781], ["O", 0.5355, 0.0259, 0.9659], ["O", 0.1051, 0.9713, 0.7127], ["O", 0.3135, 0.6805, 0.9662], ["O", 0.883, 0.6551, 0.8935], ["B", 0.4182, 0.7902, 0.7818], ["O", 0.4597, 0.1017, 0.845], ["O", 0.7, 0.3641, 0.9666], ["Sr", 0.7706, 0.0143, 0.888], ["O", 0.4466, 0.4618, 0.7682], ["B", 0.1386, 0.0934, 0.8863], ["O", 0.4287, 0.8228, 0.7001], ["O", 0.7092, 0.1935, 0.6973], ["O", 0.6827, 0.3432, 0.6056], ["O", 0.8402, 0.1836, 0.6076], ["Sr", 0.296, 0.9528, 0.6898], ["B", 0.241, 0.7412, 0.952], ["Sr", 0.3895, 0.5885, 0.7308], ["O", 0.4612, 0.4883, 0.9652], ["O", 0.2246, 0.067, 0.8996], ["B", 0.3436, 0.3231, 0.7622], ["O", 0.8368, 0.6696, 0.6065], ["B", 0.3217, 0.6834, 0.637], ["O", 0.4555, 0.7634, 0.6518], ["Sr", 0.0309, 0.3588, 0.6424], ["Sr", 0.661, 0.6835, 0.6372], ["O", 0.349, 0.2622, 0.8417], ["Sr", 0.0136, 0.7035, 0.6396], ["Sr", 0.0448, 0.8326, 0.9272], ["O", 0.3295, 0.1304, 0.603], ["O", 0.1495, 0.1867, 0.6475], ["O", 0.0444, 0.7069, 0.7586], ["B", 0.669, 0.0874, 0.9512], ["O", 0.9137, 0.8119, 0.8163], ["O", 0.5957, 0.6837, 0.8258], ["Sr", 0.6559, 0.0991, 0.8119], ["O", 0.3115, 0.6679, 0.7958], ["O", 0.1914, 0.5508, 0.8673], ["B", 0.8345, 0.0849, 0.7693], ["O", 0.3252, 0.4551, 0.9238], ["Sr", 0.0469, 0.5166, 0.786], ["B", 0.4025, 0.1803, 0.8432], ["O", 0.4313, 0.9249, 0.7864], ["O", 0.8417, 0.631, 0.9651], ["O", 0.1004, 0.3749, 0.8272], ["O", 0.6639, 0.096, 0.9236], ["O", 0.8115, 0.6405, 0.7381], ["O", 0.9709, 0.4922, 0.9676], ["O", 0.0279, 0.0336, 0.607], ["B", 0.8389, 0.2082, 0.6921], ["O", 0.2496, 0.2247, 0.7806], ["O", 0.0424, 0.1054, 0.873], ["O", 0.9534, 0.4813, 0.6059]]}, "definitions": "The barrier for holes is the channel's valence edge less the insulator's, and that for electrons is the insulator's conduction edge less the channel's. By our own rule, the glass's valence edge passes over one filled level for every 20 anions, which in oxides usually puts it 0.2 to 0.7 eV under the highest, and with nitrogen can put it further. Its conduction edge passes over up to as many empty levels that are spread over fewer than ten atoms.", "run_times": ["r²SCAN and HSE06 on the channel's crystal (8 atoms): 8 s on 16 vCPUs (Intel Xeon).", "melt, quench and vibrations of the glass with PET-MAD, 6 runs (117 atoms): 2,378 to 2,568 s each on 4 vCPUs (AMD EPYC).", "r²SCAN relaxation of the glass in the DFT code, 6 runs (117 atoms): 240 to 799 s each on 16 vCPUs (AMD EPYC, Intel Xeon).", "levels of the glass in the DFT code, once with HSE06 and twice with dielectric-dependent PBE0, 6 runs (117 atoms): 255 to 711 s each on 16 vCPUs (AMD EPYC, Intel Xeon).", "melt and quench of the insulator on the channel with PET-MAD, 10 runs (288 atoms): 840 to 2,467 s each on 16 vCPUs (AMD EPYC, Intel Xeon).", "r²SCAN relaxation of the stack in the DFT code, 10 runs (384 atoms): 297 to 663 s each on 16 vCPUs (AMD EPYC, Intel Xeon)."]}